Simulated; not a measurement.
{"formula": "Ba2Cu3O5", "space_group": "Cmmm", "property": "magnetic ground state among collinear orders", "method": {"name": "r²SCAN", "program": "dft", "known_error": "On insulators without a U in our tests, it told rightly whether a magnet has a net moment or is an antiferromagnet in 124 of 135, missed measured ordered moments by 0.4 μB on average, and gave an order to 9 of 22 that really have none. Its competing phases and elements may have used one too. Put on one zero, their energies agreed within 0.13 meV per atom in nine of ten, but about one magnetic run in fifty ended in another state."}, "notes": ["The moments are spins alone, and a site's is that within a sphere whose radius is about 0.4 of its atom's shortest bond.", "A label such as Cu1 counts that element's sites, in the structure's order."], "caution": "Some of these results are doubtful; see the notes after them.", "structure": {"cell": {"a": 3.975, "b": 19.5, "c": 3.856}, "sites": [["Ba", "4i", 0, 0.1032, 0], ["Cu", "2c", 0.5, 0, 0.5], ["Cu", "4j", 0, 0.3017, 0.5], ["O", "2d", 0, 0, 0.5], ["O", "4j", 0, 0.2054, 0.5], ["O", "4j", 0, 0.3999, 0.5]], "relaxed_in": "r²SCAN", "starting_structure": "a calculated one from the Alexandria database"}, "values": {"magnetic_order": "antiferromagnetic", "kind_of_order_is_decided_in_this_method": true, "net_moment_μB_per_formula_unit": 0.0, "site_moments_μB": {"Cu1": [0.47, -0.47], "Cu2": [0.49, -0.49], "O2": [0.08, -0.08]}, "list_of_orders": [{"order": "the ground state's order (spins opposed in half of the Cu2–Cu2 pairs at 2.84 Å, all of the Cu1–Cu1 pairs at 3.85 Å, all of the Cu1–Cu2 pairs at 3.87 Å, all of the Cu1–Cu1 pairs at 3.97 Å and all of the Cu2–Cu2 pairs at 3.97 Å)", "energy_meV_per_magnetic_atom": -59}, {"order": "spins opposed in half of the Cu2–Cu2 pairs at 2.84 Å, none of the Cu1–Cu1 pairs at 3.85 Å, all of the Cu1–Cu2 pairs at 3.87 Å, all of the Cu1–Cu1 pairs at 3.97 Å and all of the Cu2–Cu2 pairs at 3.97 Å", "energy_meV_per_magnetic_atom": -58}, {"order": "another order (0.3 μB on only 1/3 of the Cu)", "energy_meV_per_magnetic_atom": -0.4}, {"order": "parallel spins (0.3 μB on only 1/3 of the Cu)", "energy_meV_per_magnetic_atom": 0}]}, "ground_state": {"method": "r²SCAN", "program": "dft", "energy_above_hull_meV_per_atom": 29}, "notes_on_the_results": {"notes": ["By their coarse meshes of k-points, the list's energies can be several meV off.", "Learned potentials relaxed some other structures of this formula and put them higher, and DFT didn't calculate them, so one may still be lower.", "Spins are opposed in half of the Cu2–Cu2 pairs at 2.83 Å and in all of the Cu1–Cu1 pairs at 3.86 Å. The pairs that O bridges at over 140° are Cu–O–Cu at 3.87 Å (180°) and 3.97 Å (172 to 180°), all opposed.", "This is the lowest state found from 14 collinear starts. The list's distances and energies, per Cu, are from rougher runs with fewer k-points, on the structure relaxed from parallel spins. With the two compared states relaxed and with the full k-points, this state lies 65 meV per Cu below parallel spins. The list leaves out further states, from −0.1 up. In the list, the states at −0.4 and 0 are metals.", "Without a U, the gap in r²SCAN of a compound with moments on an open d shell can be several times too narrow."]}}